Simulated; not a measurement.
{"material": "amorphous P₀.₇Hf₀.₃O₂.₃₅ on GaN", "family": "amorphous insulators on GaN and silicon carbide", "design": {"channel": "GaN", "host": "P", "guest": "Hf", "share": 0.3, "nitrogen": 0}, "what": "one periodic stack of amorphous P₀.₇Hf₀.₃O₂.₃₅ and GaN(0001), with two interfaces", "formula": "Ga120Hf10H18N120O89P24", "method": "Quenched from the melt with the learned potential PET-MAD, and partly relaxed in r²SCAN with the channel's inner planes held. The barriers use this stack's line-up, HSE06 edges for the channel, and dielectric-dependent PBE0 edges for the vibrating glass. The channel is two mirrored halves, whose backs are capped with hydrogen and face each other across a gap.", "check_against_measurements": {"summary": "Barriers for holes were compared with 18 photoemission values from three groups, mostly of simple oxides on GaN. A change of insulator within one group's values was 0.63 eV off, against 1.03 eV for predicting no change, but among the metal oxides alone it was hardly better than predicting no change. Barriers for electrons failed the same check (1.6 eV off, no better than no change), and oxynitrides, the interface's own dipole and the other properties are unchecked.", "properties": {"barrier for holes": {"bar": "missed, with an error in a change of 0.63 eV, where 0.5 was allowed and predicting no change gives 1.03", "least_change_taken_as_resolved": "0.65 eV"}}, "failed": {"barrier for electrons": "an error in a change of 1.63 eV, against a bar of 0.50 and 1.60 for predicting no change"}}, "known_limit": "Against 12 measured cases on GaN and SiC, ten of this method's conduction edges were within about 0.8 eV, as often high as low. MgO's was about 3 eV too low, and that of an oxide of Al and Ti 1.5 eV too high. So a change in the barrier for electrons between insulators was no better than predicting none.", "caveats": ["By our own rule, a cell is partly crystallised if its cations' strongest Bragg peak is over half a perfect crystal's. Glassy ones have 0.15 to 0.4 of it, and some lie between.", "The hybrid's gaps of these glasses can miss those of real films by about 2 eV either way. Silica's is 9.9 eV against a measured 8.9 (Afanas'ev and Stesmans, 2000), and MgO's barriers on GaN are 2.3 eV for holes and 0.1 for electrons, against a measured 1.2 and 2.8 (Supardan and colleagues, 2019)."], "quench_ps": 14.1, "partly_crystallised": false, "strongest_bragg_peak_of_the_cations": 0.173, "barriers_ev": {"electrons": 4.123, "holes": 1.631}, "r2scan_gap_at_one_k_point_ev": 1.062, "largest_force_left_ev_angstrom": 0.126, "structure_from_learned_potential": {"lattice_angstrom": [[9.567, 5.524, 0.0], [-9.567, 5.524, 0.0], [0.0, 0.0, 47.945]], "sites_fractional": [["Ga", 0.0064, 0.5032, 0.5842], ["Ga", 0.166, 0.8336, 0.5838], ["Ga", 0.0017, 0.0028, 0.5854], ["Ga", 0.17, 0.3394, 0.5859], ["Ga", 0.3361, 0.6749, 0.5868], ["Ga", 0.3366, 0.171, 0.5858], ["Ga", 0.4999, 0.5031, 0.5864], ["Ga", 0.669, 0.8329, 0.5863], ["Ga", 0.4982, 0.9991, 0.5835], ["Ga", 0.6707, 0.3327, 0.584], ["Ga", 0.8343, 0.663, 0.5873], ["Ga", 0.8301, 0.1623, 0.5823], ["N", 0.1692, 0.6686, 0.5704], ["N", 0.3329, 0.0035, 0.5718], ["N", 0.1676, 0.1704, 0.5726], ["N", 0.335, 0.5054, 0.5725], ["N", 0.5052, 0.8361, 0.5718], ["N", 0.5049, 0.338, 0.5726], ["N", 0.6692, 0.6643, 0.5727], ["N", 0.8351, 0.9976, 0.5717], ["N", 0.6653, 0.166, 0.5695], ["N", 0.8378, 0.5004, 0.5722], ["N", 0.9954, 0.8334, 0.5727], ["N", 0.9999, 0.3314, 0.5724], ["Ga", 0.1677, 0.667, 0.5307], ["Ga", 0.3333, 0.0007, 0.531], ["Ga", 0.1667, 0.1673, 0.5315], ["Ga", 0.3339, 0.5014, 0.5316], ["Ga", 0.5007, 0.8332, 0.5313], ["Ga", 0.5007, 0.3344, 0.5315], ["Ga", 0.6672, 0.6661, 0.5319], ["Ga", 0.8332, 0.9985, 0.531], ["Ga", 0.666, 0.1665, 0.53], ["Ga", 0.8342, 0.5006, 0.5313], ["Ga", 0.9985, 0.8328, 0.5315], ["Ga", 0.0005, 0.3334, 0.5311], ["N", 0.0, 0.5, 0.5177], ["N", 0.1667, 0.8333, 0.5177], ["N", 0.0, 0.0, 0.5177], ["N", 0.1667, 0.3333, 0.5177], ["N", 0.3333, 0.6667, 0.5177], ["N", 0.3333, 0.1667, 0.5177], ["N", 0.5, 0.5, 0.5177], ["N", 0.6667, 0.8333, 0.5177], ["N", 0.5, 0.0, 0.5177], ["N", 0.6667, 0.3333, 0.5177], ["N", 0.8333, 0.6667, 0.5177], ["N", 0.8333, 0.1667, 0.5177], ["Ga", 0.0, 0.5, 0.4769], ["Ga", 0.1667, 0.8333, 0.4769], ["Ga", 0.0, 0.0, 0.4769], ["Ga", 0.1667, 0.3333, 0.4769], ["Ga", 0.3333, 0.6667, 0.4769], ["Ga", 0.3333, 0.1667, 0.4769], ["Ga", 0.5, 0.5, 0.4769], ["Ga", 0.6667, 0.8333, 0.4769], ["Ga", 0.5, 0.0, 0.4769], ["Ga", 0.6667, 0.3333, 0.4769], ["Ga", 0.8333, 0.6667, 0.4769], ["Ga", 0.8333, 0.1667, 0.4769], ["N", 0.1667, 0.6667, 0.4635], ["N", 0.3333, 1.0, 0.4635], ["N", 0.1667, 0.1667, 0.4635], ["N", 0.3333, 0.5, 0.4635], ["N", 0.5, 0.8333, 0.4635], ["N", 0.5, 0.3333, 0.4635], ["N", 0.6667, 0.6667, 0.4635], ["N", 0.8333, 1.0, 0.4635], ["N", 0.6667, 0.1667, 0.4635], ["N", 0.8333, 0.5, 0.4635], ["N", 0.0, 0.8333, 0.4635], ["N", 1.0, 0.3333, 0.4635], ["Ga", 0.1667, 0.6667, 0.4227], ["Ga", 0.3333, 1.0, 0.4227], ["Ga", 0.1667, 0.1667, 0.4227], ["Ga", 0.3333, 0.5, 0.4227], ["Ga", 0.5, 0.8333, 0.4227], ["Ga", 0.5, 0.3333, 0.4227], ["Ga", 0.6667, 0.6667, 0.4227], ["Ga", 0.8333, 1.0, 0.4227], ["Ga", 0.6667, 0.1667, 0.4227], ["Ga", 0.8333, 0.5, 0.4227], ["Ga", 0.0, 0.8333, 0.4227], ["Ga", 1.0, 0.3333, 0.4227], ["N", 0.0, 0.5, 0.4093], ["N", 0.1667, 0.8333, 0.4093], ["N", 0.0, 0.0, 0.4093], ["N", 0.1667, 0.3333, 0.4093], ["N", 0.3333, 0.6667, 0.4093], ["N", 0.3333, 0.1667, 0.4093], ["N", 0.5, 0.5, 0.4093], ["N", 0.6667, 0.8333, 0.4093], ["N", 0.5, 0.0, 0.4093], ["N", 0.6667, 0.3333, 0.4093], ["N", 0.8333, 0.6667, 0.4093], ["N", 0.8333, 0.1667, 0.4093], ["Ga", 0.0, 0.5, 0.3685], ["Ga", 0.1667, 0.8333, 0.3685], ["Ga", 0.0, 0.0, 0.3685], ["Ga", 0.1667, 0.3333, 0.3685], ["Ga", 0.3333, 0.6667, 0.3685], ["Ga", 0.3333, 0.1667, 0.3685], ["Ga", 0.5, 0.5, 0.3685], ["Ga", 0.6667, 0.8333, 0.3685], ["Ga", 0.5, 0.0, 0.3685], ["Ga", 0.6667, 0.3333, 0.3685], ["Ga", 0.8333, 0.6667, 0.3685], ["Ga", 0.8333, 0.1667, 0.3685], ["N", 0.1667, 0.6667, 0.3552], ["N", 0.3333, 1.0, 0.3552], ["N", 0.1667, 0.1667, 0.3552], ["N", 0.3333, 0.5, 0.3552], ["N", 0.5, 0.8333, 0.3552], ["N", 0.5, 0.3333, 0.3552], ["N", 0.6667, 0.6667, 0.3552], ["N", 0.8333, 1.0, 0.3552], ["N", 0.6667, 0.1667, 0.3552], ["N", 0.8333, 0.5, 0.3552], ["N", 0.0, 0.8333, 0.3552], ["N", 1.0, 0.3333, 0.3552], ["H", 0.3333, 1.0, 0.3339], ["H", 0.1667, 0.1667, 0.3339], ["H", 0.3333, 0.5, 0.3339], ["H", 0.5, 0.8333, 0.3339], ["H", 0.6667, 0.6667, 0.3339], ["H", 0.6667, 0.1667, 0.3339], ["H", 0.8333, 0.5, 0.3339], ["H", 0.0, 0.8333, 0.3339], ["H", 1.0, 0.3333, 0.3339], ["Ga", 0.9998, 0.4984, 0.0023], ["Ga", 0.1672, 0.8331, 0.0008], ["Ga", 0.0004, 0.0033, 0.9994], ["Ga", 0.1672, 0.3329, 0.0018], ["Ga", 0.3316, 0.6653, 0.0021], ["Ga", 0.3396, 0.1736, 0.9981], ["Ga", 0.5036, 0.499, 0.0027], ["Ga", 0.6624, 0.8275, 0.0002], ["Ga", 0.5016, 0.9954, 0.9976], ["Ga", 0.6635, 0.3263, 0.0008], ["Ga", 0.8351, 0.6652, 0.0017], ["Ga", 0.8334, 0.1659, 0.002], ["N", 0.1663, 0.6671, 0.0147], ["N", 0.3356, 0.0025, 0.0111], ["N", 0.1707, 0.1658, 0.0131], ["N", 0.3352, 0.4985, 0.0137], ["N", 0.4991, 0.8292, 0.0139], ["N", 0.5019, 0.3332, 0.0145], ["N", 0.6706, 0.6673, 0.0142], ["N", 0.8295, 0.9945, 0.0131], ["N", 0.6651, 0.1606, 0.0137], ["N", 0.8294, 0.4948, 0.0139], ["N", 0.0011, 0.837, 0.0132], ["N", 0.001, 0.3342, 0.0149], ["Ga", 0.1667, 0.667, 0.0549], ["Ga", 0.3344, 0.0011, 0.053], ["Ga", 0.1678, 0.166, 0.0539], ["Ga", 0.3334, 0.4997, 0.0546], ["Ga", 0.5004, 0.8335, 0.0543], ["Ga", 0.5, 0.3326, 0.0546], ["Ga", 0.6677, 0.6675, 0.0547], ["Ga", 0.8328, 0.9987, 0.054], ["Ga", 0.6661, 0.1653, 0.0541], ["Ga", 0.8322, 0.4988, 0.0545], ["Ga", 0.0005, 0.8346, 0.0541], ["Ga", 0.0002, 0.3336, 0.055], ["N", 0.0, 0.5, 0.0675], ["N", 0.1667, 0.8333, 0.0675], ["N", 0.0, 0.0, 0.0675], ["N", 0.1667, 0.3333, 0.0675], ["N", 0.3333, 0.6667, 0.0675], ["N", 0.3333, 0.1667, 0.0675], ["N", 0.5, 0.5, 0.0675], ["N", 0.6667, 0.8333, 0.0675], ["N", 0.5, 0.0, 0.0675], ["N", 0.6667, 0.3333, 0.0675], ["N", 0.8333, 0.6667, 0.0675], ["N", 0.8333, 0.1667, 0.0675], ["Ga", 0.0, 0.5, 0.1083], ["Ga", 0.1667, 0.8333, 0.1083], ["Ga", 0.0, 0.0, 0.1083], ["Ga", 0.1667, 0.3333, 0.1083], ["Ga", 0.3333, 0.6667, 0.1083], ["Ga", 0.3333, 0.1667, 0.1083], ["Ga", 0.5, 0.5, 0.1083], ["Ga", 0.6667, 0.8333, 0.1083], ["Ga", 0.5, 0.0, 0.1083], ["Ga", 0.6667, 0.3333, 0.1083], ["Ga", 0.8333, 0.6667, 0.1083], ["Ga", 0.8333, 0.1667, 0.1083], ["N", 0.1667, 0.6667, 0.1217], ["N", 0.3333, 1.0, 0.1217], ["N", 0.1667, 0.1667, 0.1217], ["N", 0.3333, 0.5, 0.1217], ["N", 0.5, 0.8333, 0.1217], ["N", 0.5, 0.3333, 0.1217], ["N", 0.6667, 0.6667, 0.1217], ["N", 0.8333, 1.0, 0.1217], ["N", 0.6667, 0.1667, 0.1217], ["N", 0.8333, 0.5, 0.1217], ["N", 0.0, 0.8333, 0.1217], ["N", 1.0, 0.3333, 0.1217], ["Ga", 0.1667, 0.6667, 0.1625], ["Ga", 0.3333, 1.0, 0.1625], ["Ga", 0.1667, 0.1667, 0.1625], ["Ga", 0.3333, 0.5, 0.1625], ["Ga", 0.5, 0.8333, 0.1625], ["Ga", 0.5, 0.3333, 0.1625], ["Ga", 0.6667, 0.6667, 0.1625], ["Ga", 0.8333, 1.0, 0.1625], ["Ga", 0.6667, 0.1667, 0.1625], ["Ga", 0.8333, 0.5, 0.1625], ["Ga", 0.0, 0.8333, 0.1625], ["Ga", 1.0, 0.3333, 0.1625], ["N", 0.0, 0.5, 0.1759], ["N", 0.1667, 0.8333, 0.1759], ["N", 0.0, 0.0, 0.1759], ["N", 0.1667, 0.3333, 0.1759], ["N", 0.3333, 0.6667, 0.1759], ["N", 0.3333, 0.1667, 0.1759], ["N", 0.5, 0.5, 0.1759], ["N", 0.6667, 0.8333, 0.1759], ["N", 0.5, 0.0, 0.1759], ["N", 0.6667, 0.3333, 0.1759], ["N", 0.8333, 0.6667, 0.1759], ["N", 0.8333, 0.1667, 0.1759], ["Ga", 0.0, 0.5, 0.2167], ["Ga", 0.1667, 0.8333, 0.2167], ["Ga", 0.0, 0.0, 0.2167], ["Ga", 0.1667, 0.3333, 0.2167], ["Ga", 0.3333, 0.6667, 0.2167], ["Ga", 0.3333, 0.1667, 0.2167], ["Ga", 0.5, 0.5, 0.2167], ["Ga", 0.6667, 0.8333, 0.2167], ["Ga", 0.5, 0.0, 0.2167], ["Ga", 0.6667, 0.3333, 0.2167], ["Ga", 0.8333, 0.6667, 0.2167], ["Ga", 0.8333, 0.1667, 0.2167], ["N", 0.1667, 0.6667, 0.23], ["N", 0.3333, 1.0, 0.23], ["N", 0.1667, 0.1667, 0.23], ["N", 0.3333, 0.5, 0.23], ["N", 0.5, 0.8333, 0.23], ["N", 0.5, 0.3333, 0.23], ["N", 0.6667, 0.6667, 0.23], ["N", 0.8333, 1.0, 0.23], ["N", 0.6667, 0.1667, 0.23], ["N", 0.8333, 0.5, 0.23], ["N", 0.0, 0.8333, 0.23], ["N", 1.0, 0.3333, 0.23], ["H", 0.3333, 1.0, 0.2513], ["H", 0.1667, 0.1667, 0.2513], ["H", 0.3333, 0.5, 0.2513], ["H", 0.5, 0.8333, 0.2513], ["H", 0.6667, 0.6667, 0.2513], ["H", 0.6667, 0.1667, 0.2513], ["H", 0.8333, 0.5, 0.2513], ["H", 0.0, 0.8333, 0.2513], ["H", 1.0, 0.3333, 0.2513], ["O", 0.7456, 0.4605, 0.6704], ["O", 0.4588, 0.338, 0.7349], ["O", 0.876, 0.4593, 0.7579], ["O", 0.7766, 0.1286, 0.8517], ["O", 0.6241, 0.2678, 0.964], ["O", 0.602, 0.7434, 0.8803], ["Hf", 0.3401, 0.3342, 0.6501], ["O", 0.8666, 0.6652, 0.9632], ["O", 0.0645, 0.7451, 0.8387], ["O", 0.8704, 0.1821, 0.9645], ["Hf", 0.8442, 0.1409, 0.8912], ["O", 0.0843, 0.9431, 0.8754], ["P", 0.5775, 0.8395, 0.7086], ["O", 0.4956, 0.7728, 0.7331], ["O", 0.2007, 0.52, 0.7644], ["P", 0.8818, 0.0346, 0.7042], ["P", 0.6644, 0.152, 0.6299], ["O", 0.7713, 0.1152, 0.6192], ["Hf", 0.1127, 0.9433, 0.8309], ["P", 0.0411, 0.0604, 0.6551], ["P", 0.9961, 0.6596, 0.9532], ["O", 0.6727, 0.2467, 0.7083], ["O", 0.7993, 0.2288, 0.8031], ["O", 0.1402, 0.2051, 0.6652], ["O", 0.7296, 0.3236, 0.8442], ["O", 0.672, 0.8035, 0.6235], ["O", 0.0565, 0.5174, 0.6219], ["O", 0.8999, 0.0026, 0.6723], ["O", 0.5448, 0.7631, 0.6807], ["P", 0.2936, 0.0184, 0.738], ["O", 0.6272, 0.7761, 0.9611], ["O", 0.9977, 0.648, 0.9215], ["O", 0.4797, 0.5072, 0.6254], ["O", 0.8348, 0.3292, 0.899], ["O", 0.2573, 0.1166, 0.7547], ["O", 0.9619, 0.7156, 0.7493], ["P", 0.0955, 0.2611, 0.837], ["O", 0.9981, 0.0463, 0.9615], ["P", 0.5085, 0.248, 0.9429], ["P", 0.0866, 0.4231, 0.6431], ["O", 0.3852, 0.238, 0.9607], ["O", 0.9915, 0.6571, 0.6638], ["O", 0.178, 0.4981, 0.9201], ["Hf", 0.6045, 0.6674, 0.6523], ["O", 0.7848, 0.7, 0.6691], ["O", 0.8854, 0.9862, 0.8875], ["O", 0.0008, 0.031, 0.625], ["O", 0.1335, 0.1523, 0.8312], ["O", 0.4433, 0.964, 0.8767], ["P", 0.0852, 0.7777, 0.7707], ["P", 0.2553, 0.0151, 0.6798], ["O", 0.6807, 0.0326, 0.9132], ["Hf", 0.0088, 0.4372, 0.7834], ["O", 0.1819, 0.5351, 0.6639], ["P", 0.3759, 0.2822, 0.7623], ["O", 0.5792, 0.9848, 0.7019], ["O", 0.9904, 0.5244, 0.9641], ["Hf", 0.6806, 0.3758, 0.8805], ["O", 0.1022, 0.6663, 0.784], ["Hf", 0.0188, 0.5047, 0.8999], ["O", 0.2105, 0.3899, 0.7192], ["O", 0.6701, 0.1467, 0.6627], ["P", 0.9312, 0.8981, 0.872], ["O", 0.0517, 0.2738, 0.8657], ["O", 0.4442, 0.109, 0.9272], ["P", 0.7241, 0.1969, 0.8302], ["P", 0.012, 0.5949, 0.8465], ["P", 0.6736, 0.6685, 0.8881], ["O", 0.44, 0.0695, 0.7325], ["P", 0.4513, 0.0661, 0.8548], ["O", 0.8954, 0.5478, 0.8698], ["O", 0.1243, 0.5845, 0.8649], ["O", 0.1428, 0.8186, 0.6205], ["O", 0.8056, 0.6017, 0.6251], ["O", 0.5807, 0.3595, 0.9204], ["O", 0.1365, 0.309, 0.9641], ["O", 0.3381, 0.2099, 0.6227], ["O", 0.1106, 0.9711, 0.6644], ["O", 0.3425, 0.7232, 0.623], ["O", 0.1881, 0.381, 0.6255], ["Hf", 0.1979, 0.724, 0.6468], ["O", 0.0003, 0.0719, 0.722], ["O", 0.7508, 0.5762, 0.7808], ["O", 0.1129, 0.3621, 0.8154], ["O", 0.5575, 0.0862, 0.83], ["O", 0.674, 0.6496, 0.9221], ["O", 0.7439, 0.8994, 0.7134], ["O", 0.9986, 0.2029, 0.9214], ["O", 0.8333, 0.1499, 0.7015], ["O", 0.6927, 0.2975, 0.622], ["O", 0.2207, 0.872, 0.7528], ["O", 0.0754, 0.8803, 0.7906], ["O", 0.2746, 0.3409, 0.767], ["O", 0.4478, 0.2828, 0.7878], ["P", 0.5733, 0.6394, 0.9454], ["O", 0.2958, 0.9086, 0.6716], ["P", 0.84, 0.6042, 0.657], ["O", 0.4932, 0.9475, 0.9619], ["O", 0.1303, 0.7913, 0.9628], ["O", 0.499, 0.2066, 0.8695], ["O", 0.742, 0.5341, 0.7275], ["O", 0.9075, 0.8899, 0.8405], ["P", 0.1761, 0.3855, 0.7487], ["Hf", 0.4858, 0.9571, 0.9211], ["Hf", 0.599, 0.3907, 0.703], ["O", 0.2898, 0.621, 0.9649], ["O", 0.839, 0.7476, 0.8853], ["O", 0.4991, 0.4584, 0.6772], ["O", 0.3342, 0.7512, 0.9191], ["O", 0.3622, 0.1691, 0.6771], ["O", 0.6288, 0.5253, 0.876], ["P", 0.0014, 0.1836, 0.9524], ["O", 0.9692, 0.4952, 0.8228], ["O", 0.4349, 0.5968, 0.9286], ["O", 0.9593, 0.2997, 0.6528], ["O", 0.0235, 0.2876, 0.7598], ["P", 0.8184, 0.5614, 0.756], ["P", 0.3046, 0.6187, 0.9337], ["P", 0.6891, 0.1368, 0.6941], ["O", 0.199, 0.983, 0.7107], ["O", 0.5161, 0.0396, 0.6222], ["O", 0.5438, 0.5193, 0.9645], ["O", 0.3149, 0.0197, 0.8394]]}, "structure_after_r2scan": {"lattice_angstrom": [[9.567, 5.524, 0.0], [-9.567, 5.524, 0.0], [0.0, 0.0, 47.945]], "sites_fractional": [["Ga", 0.0049, 0.502, 0.584], ["Ga", 0.1642, 0.8318, 0.5839], ["Ga", 0.0005, 0.0018, 0.5854], ["Ga", 0.1685, 0.3384, 0.5854], ["Ga", 0.3347, 0.6737, 0.5869], ["Ga", 0.3351, 0.17, 0.5854], ["Ga", 0.4991, 0.5026, 0.5861], ["Ga", 0.6679, 0.8319, 0.5862], ["Ga", 0.4967, 0.9981, 0.5834], ["Ga", 0.6699, 0.332, 0.5842], ["Ga", 0.833, 0.6617, 0.5872], ["Ga", 0.8281, 0.1608, 0.5825], ["N", 0.1681, 0.6675, 0.5703], ["N", 0.3313, 0.0021, 0.5718], ["N", 0.1662, 0.1696, 0.5724], ["N", 0.3338, 0.5045, 0.5723], ["N", 0.5038, 0.8354, 0.5718], ["N", 0.5042, 0.3373, 0.5726], ["N", 0.6685, 0.6638, 0.5725], ["N", 0.8342, 0.9971, 0.5716], ["N", 0.664, 0.1654, 0.5694], ["N", 0.8366, 0.4994, 0.5721], ["N", 0.9942, 0.8326, 0.5726], ["N", 0.9981, 0.33, 0.5723], ["Ga", 0.1677, 0.667, 0.5307], ["Ga", 0.3331, 0.0005, 0.5311], ["Ga", 0.1664, 0.1671, 0.5314], ["Ga", 0.3338, 0.5015, 0.5316], ["Ga", 0.5006, 0.8331, 0.5314], ["Ga", 0.5008, 0.3344, 0.5316], ["Ga", 0.6671, 0.666, 0.5319], ["Ga", 0.8331, 0.9985, 0.5311], ["Ga", 0.6659, 0.1665, 0.53], ["Ga", 0.8339, 0.5005, 0.5313], ["Ga", 0.9983, 0.8328, 0.5316], ["Ga", 0.0002, 0.3331, 0.5311], ["N", 0.0, 0.5, 0.5177], ["N", 0.1667, 0.8333, 0.5177], ["N", 0.0, 0.0, 0.5177], ["N", 0.1667, 0.3333, 0.5177], ["N", 0.3333, 0.6667, 0.5177], ["N", 0.3333, 0.1667, 0.5177], ["N", 0.5, 0.5, 0.5177], ["N", 0.6667, 0.8333, 0.5177], ["N", 0.5, 0.0, 0.5177], ["N", 0.6667, 0.3333, 0.5177], ["N", 0.8333, 0.6667, 0.5177], ["N", 0.8333, 0.1667, 0.5177], ["Ga", 0.0, 0.5, 0.4769], ["Ga", 0.1667, 0.8333, 0.4769], ["Ga", 0.0, 0.0, 0.4769], ["Ga", 0.1667, 0.3333, 0.4769], ["Ga", 0.3333, 0.6667, 0.4769], ["Ga", 0.3333, 0.1667, 0.4769], ["Ga", 0.5, 0.5, 0.4769], ["Ga", 0.6667, 0.8333, 0.4769], ["Ga", 0.5, 0.0, 0.4769], ["Ga", 0.6667, 0.3333, 0.4769], ["Ga", 0.8333, 0.6667, 0.4769], ["Ga", 0.8333, 0.1667, 0.4769], ["N", 0.1667, 0.6667, 0.4635], ["N", 0.3333, 1.0, 0.4635], ["N", 0.1667, 0.1667, 0.4635], ["N", 0.3333, 0.5, 0.4635], ["N", 0.5, 0.8333, 0.4635], ["N", 0.5, 0.3333, 0.4635], ["N", 0.6667, 0.6667, 0.4635], ["N", 0.8333, 1.0, 0.4635], ["N", 0.6667, 0.1667, 0.4635], ["N", 0.8333, 0.5, 0.4635], ["N", 0.0, 0.8333, 0.4635], ["N", 1.0, 0.3333, 0.4635], ["Ga", 0.1667, 0.6667, 0.4227], ["Ga", 0.3333, 1.0, 0.4227], ["Ga", 0.1667, 0.1667, 0.4227], ["Ga", 0.3333, 0.5, 0.4227], ["Ga", 0.5, 0.8333, 0.4227], ["Ga", 0.5, 0.3333, 0.4227], ["Ga", 0.6667, 0.6667, 0.4227], ["Ga", 0.8333, 1.0, 0.4227], ["Ga", 0.6667, 0.1667, 0.4227], ["Ga", 0.8333, 0.5, 0.4227], ["Ga", 0.0, 0.8333, 0.4227], ["Ga", 1.0, 0.3333, 0.4227], ["N", 0.0, 0.5, 0.4093], ["N", 0.1667, 0.8333, 0.4093], ["N", 0.0, 0.0, 0.4093], ["N", 0.1667, 0.3333, 0.4093], ["N", 0.3333, 0.6667, 0.4093], ["N", 0.3333, 0.1667, 0.4093], ["N", 0.5, 0.5, 0.4093], ["N", 0.6667, 0.8333, 0.4093], ["N", 0.5, 0.0, 0.4093], ["N", 0.6667, 0.3333, 0.4093], ["N", 0.8333, 0.6667, 0.4093], ["N", 0.8333, 0.1667, 0.4093], ["Ga", 0.0, 0.5, 0.3685], ["Ga", 0.1667, 0.8333, 0.3685], ["Ga", 0.0, 0.0, 0.3685], ["Ga", 0.1667, 0.3333, 0.3685], ["Ga", 0.3333, 0.6667, 0.3685], ["Ga", 0.3333, 0.1667, 0.3685], ["Ga", 0.5, 0.5, 0.3685], ["Ga", 0.6667, 0.8333, 0.3685], ["Ga", 0.5, 0.0, 0.3685], ["Ga", 0.6667, 0.3333, 0.3685], ["Ga", 0.8333, 0.6667, 0.3685], ["Ga", 0.8333, 0.1667, 0.3685], ["N", 0.1667, 0.6667, 0.3552], ["N", 0.3333, 1.0, 0.3552], ["N", 0.1667, 0.1667, 0.3552], ["N", 0.3333, 0.5, 0.3552], ["N", 0.5, 0.8333, 0.3552], ["N", 0.5, 0.3333, 0.3552], ["N", 0.6667, 0.6667, 0.3552], ["N", 0.8333, 1.0, 0.3552], ["N", 0.6667, 0.1667, 0.3552], ["N", 0.8333, 0.5, 0.3552], ["N", 0.0, 0.8333, 0.3552], ["N", 1.0, 0.3333, 0.3552], ["H", 0.3333, 1.0, 0.3339], ["H", 0.1667, 0.1667, 0.3339], ["H", 0.3333, 0.5, 0.3339], ["H", 0.5, 0.8333, 0.3339], ["H", 0.6667, 0.6667, 0.3339], ["H", 0.6667, 0.1667, 0.3339], ["H", 0.8333, 0.5, 0.3339], ["H", 0.0, 0.8333, 0.3339], ["H", 1.0, 0.3333, 0.3339], ["Ga", 0.0, 0.5018, 0.0009], ["Ga", 0.1679, 0.8358, 0.001], ["Ga", 0.0005, 0.0037, 0.9992], ["Ga", 0.1668, 0.3335, 0.0008], ["Ga", 0.3313, 0.6664, 0.0021], ["Ga", 0.3403, 0.1748, 0.9976], ["Ga", 0.504, 0.4996, 0.0029], ["Ga", 0.6612, 0.8283, 0.9998], ["Ga", 0.5029, 0.9967, 0.997], ["Ga", 0.6639, 0.3277, 0.0003], ["Ga", 0.8349, 0.6676, 0.002], ["Ga", 0.8337, 0.1672, 0.0009], ["N", 0.166, 0.6684, 0.0145], ["N", 0.3373, 0.0044, 0.011], ["N", 0.1712, 0.1672, 0.0128], ["N", 0.3348, 0.4989, 0.0134], ["N", 0.4987, 0.8304, 0.0138], ["N", 0.5022, 0.3336, 0.0144], ["N", 0.6701, 0.669, 0.0143], ["N", 0.8294, 0.9958, 0.0127], ["N", 0.6664, 0.1626, 0.0133], ["N", 0.83, 0.4967, 0.0136], ["N", 0.0016, 0.8388, 0.0136], ["N", 0.0014, 0.337, 0.0139], ["Ga", 0.1663, 0.6669, 0.0547], ["Ga", 0.3348, 0.0015, 0.0529], ["Ga", 0.1679, 0.1663, 0.0537], ["Ga", 0.3331, 0.4995, 0.0544], ["Ga", 0.5003, 0.8338, 0.0542], ["Ga", 0.5001, 0.3325, 0.0546], ["Ga", 0.6676, 0.6679, 0.0548], ["Ga", 0.8326, 0.999, 0.0538], ["Ga", 0.6663, 0.1655, 0.0539], ["Ga", 0.8323, 0.4988, 0.0543], ["Ga", 0.0005, 0.835, 0.0542], ["Ga", 0.0001, 0.3341, 0.0544], ["N", 0.0, 0.5, 0.0675], ["N", 0.1667, 0.8333, 0.0675], ["N", 0.0, 0.0, 0.0675], ["N", 0.1667, 0.3333, 0.0675], ["N", 0.3333, 0.6667, 0.0675], ["N", 0.3333, 0.1667, 0.0675], ["N", 0.5, 0.5, 0.0675], ["N", 0.6667, 0.8333, 0.0675], ["N", 0.5, 0.0, 0.0675], ["N", 0.6667, 0.3333, 0.0675], ["N", 0.8333, 0.6667, 0.0675], ["N", 0.8333, 0.1667, 0.0675], ["Ga", 0.0, 0.5, 0.1083], ["Ga", 0.1667, 0.8333, 0.1083], ["Ga", 0.0, 0.0, 0.1083], ["Ga", 0.1667, 0.3333, 0.1083], ["Ga", 0.3333, 0.6667, 0.1083], ["Ga", 0.3333, 0.1667, 0.1083], ["Ga", 0.5, 0.5, 0.1083], ["Ga", 0.6667, 0.8333, 0.1083], ["Ga", 0.5, 0.0, 0.1083], ["Ga", 0.6667, 0.3333, 0.1083], ["Ga", 0.8333, 0.6667, 0.1083], ["Ga", 0.8333, 0.1667, 0.1083], ["N", 0.1667, 0.6667, 0.1217], ["N", 0.3333, 1.0, 0.1217], ["N", 0.1667, 0.1667, 0.1217], ["N", 0.3333, 0.5, 0.1217], ["N", 0.5, 0.8333, 0.1217], ["N", 0.5, 0.3333, 0.1217], ["N", 0.6667, 0.6667, 0.1217], ["N", 0.8333, 1.0, 0.1217], ["N", 0.6667, 0.1667, 0.1217], ["N", 0.8333, 0.5, 0.1217], ["N", 0.0, 0.8333, 0.1217], ["N", 1.0, 0.3333, 0.1217], ["Ga", 0.1667, 0.6667, 0.1625], ["Ga", 0.3333, 1.0, 0.1625], ["Ga", 0.1667, 0.1667, 0.1625], ["Ga", 0.3333, 0.5, 0.1625], ["Ga", 0.5, 0.8333, 0.1625], ["Ga", 0.5, 0.3333, 0.1625], ["Ga", 0.6667, 0.6667, 0.1625], ["Ga", 0.8333, 1.0, 0.1625], ["Ga", 0.6667, 0.1667, 0.1625], ["Ga", 0.8333, 0.5, 0.1625], ["Ga", 0.0, 0.8333, 0.1625], ["Ga", 1.0, 0.3333, 0.1625], ["N", 0.0, 0.5, 0.1759], ["N", 0.1667, 0.8333, 0.1759], ["N", 0.0, 0.0, 0.1759], ["N", 0.1667, 0.3333, 0.1759], ["N", 0.3333, 0.6667, 0.1759], ["N", 0.3333, 0.1667, 0.1759], ["N", 0.5, 0.5, 0.1759], ["N", 0.6667, 0.8333, 0.1759], ["N", 0.5, 0.0, 0.1759], ["N", 0.6667, 0.3333, 0.1759], ["N", 0.8333, 0.6667, 0.1759], ["N", 0.8333, 0.1667, 0.1759], ["Ga", 0.0, 0.5, 0.2167], ["Ga", 0.1667, 0.8333, 0.2167], ["Ga", 0.0, 0.0, 0.2167], ["Ga", 0.1667, 0.3333, 0.2167], ["Ga", 0.3333, 0.6667, 0.2167], ["Ga", 0.3333, 0.1667, 0.2167], ["Ga", 0.5, 0.5, 0.2167], ["Ga", 0.6667, 0.8333, 0.2167], ["Ga", 0.5, 0.0, 0.2167], ["Ga", 0.6667, 0.3333, 0.2167], ["Ga", 0.8333, 0.6667, 0.2167], ["Ga", 0.8333, 0.1667, 0.2167], ["N", 0.1667, 0.6667, 0.23], ["N", 0.3333, 1.0, 0.23], ["N", 0.1667, 0.1667, 0.23], ["N", 0.3333, 0.5, 0.23], ["N", 0.5, 0.8333, 0.23], ["N", 0.5, 0.3333, 0.23], ["N", 0.6667, 0.6667, 0.23], ["N", 0.8333, 1.0, 0.23], ["N", 0.6667, 0.1667, 0.23], ["N", 0.8333, 0.5, 0.23], ["N", 0.0, 0.8333, 0.23], ["N", 1.0, 0.3333, 0.23], ["H", 0.3333, 1.0, 0.2513], ["H", 0.1667, 0.1667, 0.2513], ["H", 0.3333, 0.5, 0.2513], ["H", 0.5, 0.8333, 0.2513], ["H", 0.6667, 0.6667, 0.2513], ["H", 0.6667, 0.1667, 0.2513], ["H", 0.8333, 0.5, 0.2513], ["H", 0.0, 0.8333, 0.2513], ["H", 1.0, 0.3333, 0.2513], ["O", 0.7353, 0.4577, 0.6702], ["O", 0.4317, 0.3241, 0.7322], ["O", 0.8552, 0.4558, 0.7575], ["O", 0.7889, 0.1712, 0.8505], ["O", 0.6315, 0.2786, 0.9631], ["O", 0.5839, 0.7451, 0.8827], ["Hf", 0.3364, 0.3348, 0.6493], ["O", 0.8666, 0.6785, 0.9636], ["O", 0.0846, 0.7516, 0.8382], ["O", 0.8715, 0.181, 0.9634], ["Hf", 0.8537, 0.158, 0.8893], ["O", 0.0713, 0.9491, 0.8737], ["P", 0.5701, 0.8351, 0.708], ["O", 0.4897, 0.7638, 0.7323], ["O", 0.1752, 0.5068, 0.762], ["P", 0.8753, 0.0306, 0.7038], ["P", 0.6598, 0.1483, 0.63], ["O", 0.7648, 0.1097, 0.6189], ["Hf", 0.1133, 0.9421, 0.8297], ["P", 0.0388, 0.0589, 0.6549], ["P", 0.9958, 0.6746, 0.953], ["O", 0.6622, 0.243, 0.7075], ["O", 0.7858, 0.2454, 0.8008], ["O", 0.1376, 0.2043, 0.6646], ["O", 0.7175, 0.3478, 0.8411], ["O", 0.6687, 0.8013, 0.6232], ["O", 0.0526, 0.5147, 0.6216], ["O", 0.8971, 0.0015, 0.6718], ["O", 0.5355, 0.7634, 0.6795], ["P", 0.2883, 0.0123, 0.7386], ["O", 0.6173, 0.7707, 0.9611], ["O", 0.9962, 0.6693, 0.9212], ["O", 0.4768, 0.5071, 0.6248], ["O", 0.8359, 0.3432, 0.8983], ["O", 0.2494, 0.1054, 0.7562], ["O", 0.9449, 0.7122, 0.7487], ["P", 0.0926, 0.2562, 0.8352], ["O", 0.9981, 0.0435, 0.9612], ["P", 0.5129, 0.2522, 0.9422], ["P", 0.0818, 0.4195, 0.6426], ["O", 0.3863, 0.2343, 0.96], ["O", 0.9846, 0.6513, 0.6633], ["O", 0.1712, 0.5046, 0.9207], ["Hf", 0.599, 0.6666, 0.6522], ["O", 0.7817, 0.7, 0.668], ["O", 0.8669, 0.995, 0.8768], ["O", 0.9989, 0.0274, 0.6249], ["O", 0.1273, 0.1454, 0.8285], ["O", 0.4466, 0.9678, 0.876], ["P", 0.0704, 0.7712, 0.7695], ["P", 0.256, 0.0163, 0.6794], ["O", 0.6906, 0.0458, 0.9111], ["Hf", 0.9878, 0.4304, 0.7826], ["O", 0.1762, 0.53, 0.6636], ["P", 0.3549, 0.2774, 0.7605], ["O", 0.572, 0.9813, 0.702], ["O", 0.9894, 0.5368, 0.9627], ["Hf", 0.6799, 0.3892, 0.8795], ["O", 0.0839, 0.6578, 0.7829], ["Hf", 0.0156, 0.5206, 0.9013], ["O", 0.1712, 0.3737, 0.7165], ["O", 0.6644, 0.1407, 0.6626], ["P", 0.9186, 0.8986, 0.868], ["O", 0.0641, 0.2759, 0.8646], ["O", 0.4555, 0.1145, 0.9262], ["P", 0.7208, 0.2215, 0.8289], ["P", 0.0204, 0.6008, 0.847], ["P", 0.6626, 0.675, 0.8886], ["O", 0.4351, 0.0597, 0.7346], ["P", 0.4526, 0.073, 0.8552], ["O", 0.9006, 0.564, 0.8693], ["O", 0.1263, 0.587, 0.8667], ["O", 0.139, 0.8137, 0.6205], ["O", 0.8003, 0.5954, 0.6246], ["O", 0.5794, 0.3658, 0.9199], ["O", 0.1367, 0.307, 0.963], ["O", 0.3334, 0.2106, 0.6219], ["O", 0.111, 0.9717, 0.6641], ["O", 0.3374, 0.7203, 0.6231], ["O", 0.1848, 0.3794, 0.6249], ["Hf", 0.193, 0.7203, 0.6472], ["O", 0.9925, 0.0651, 0.7217], ["O", 0.7343, 0.5779, 0.7806], ["O", 0.092, 0.345, 0.8128], ["O", 0.559, 0.099, 0.83], ["O", 0.667, 0.6481, 0.9222], ["O", 0.7364, 0.8941, 0.7117], ["O", 0.9986, 0.193, 0.9203], ["O", 0.8262, 0.1456, 0.7009], ["O", 0.6895, 0.2942, 0.622], ["O", 0.2038, 0.8598, 0.7507], ["O", 0.07, 0.8778, 0.7897], ["O", 0.2413, 0.3206, 0.7634], ["O", 0.4358, 0.2988, 0.7858], ["P", 0.5669, 0.6336, 0.9458], ["O", 0.2936, 0.9078, 0.6713], ["P", 0.833, 0.5999, 0.6566], ["O", 0.5064, 0.9569, 0.9611], ["O", 0.1315, 0.8034, 0.9629], ["O", 0.5022, 0.212, 0.8707], ["O", 0.7212, 0.53, 0.7275], ["O", 0.9001, 0.8671, 0.8368], ["P", 0.1437, 0.37, 0.7464], ["Hf", 0.4964, 0.9621, 0.9201], ["Hf", 0.5847, 0.3853, 0.7026], ["O", 0.2865, 0.628, 0.965], ["O", 0.8274, 0.7611, 0.8856], ["O", 0.4919, 0.4601, 0.6768], ["O", 0.3454, 0.7546, 0.9187], ["O", 0.3654, 0.1695, 0.6759], ["O", 0.6229, 0.535, 0.8752], ["P", 0.0017, 0.18, 0.9516], ["O", 0.9752, 0.497, 0.824], ["O", 0.4238, 0.583, 0.93], ["O", 0.9538, 0.2944, 0.6513], ["O", 0.9921, 0.2764, 0.7582], ["P", 0.7998, 0.5593, 0.7559], ["P", 0.303, 0.6205, 0.9339], ["P", 0.6816, 0.133, 0.6942], ["O", 0.2025, 0.9902, 0.7104], ["O", 0.5113, 0.0375, 0.6219], ["O", 0.5456, 0.5162, 0.9649], ["O", 0.3164, 0.0283, 0.8398]]}, "definitions": "The barrier for holes is the channel's valence edge less the insulator's, and that for electrons is the insulator's conduction edge less the channel's. By our own rule, the glass's valence edge passes over one filled level for every 20 anions, which in oxides usually puts it 0.2 to 0.7 eV under the highest, and with nitrogen can put it further. Its conduction edge passes over up to as many empty levels that are spread over fewer than ten atoms.", "run_times": ["r²SCAN and HSE06 on the channel's crystal (4 atoms): 11 s on 16 vCPUs (Intel Xeon).", "melt, quench and vibrations of the glass with PET-MAD, 6 runs (107 atoms): 994 to 3,502 s each on 4 vCPUs (AMD EPYC, Intel Xeon).", "r²SCAN relaxation of the glass in the DFT code, 6 runs (107 atoms): 301 to 985 s each on 16 vCPUs (AMD EPYC, Intel Xeon).", "levels of the glass in the DFT code, once with HSE06 and twice with dielectric-dependent PBE0, 6 runs (107 atoms): 343 to 1,251 s each on 16 vCPUs (AMD EPYC, Intel Xeon).", "melt and quench of the insulator on the channel with PET-MAD, 10 runs (291 atoms): 804 to 2,392 s each on 16 vCPUs (AMD EPYC, Intel Xeon).", "r²SCAN relaxation of the stack in the DFT code, 10 runs (381 atoms): 483 to 1,028 s each on 16 vCPUs (AMD EPYC, Intel Xeon)."]}